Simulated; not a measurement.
{"formula": "BaSc2Te4", "space_group": "Pnma", "property": "point defect", "of": {"defect": "interstitial Te"}, "method": {"name": "r²SCAN+rVV10 supercell at one k-point, searched from several starting structures in PBEsol, corrected for its size, and set against HSE06's band edges", "program": "VASP 6.6.1, with our DFT code for the band edges and the permittivity, and pydefect 0.10.1 for the correction"}, "notes": ["Charges from 0 to −2 were calculated, in a supercell of 84 atoms whose images lie 12.9 Å apart. There, at one mean-value k-point, away from Γ, VASP relaxed nine defect structures with PBEsol, and then, with r²SCAN+rVV10, the best at each charge that the defect held. A relaxation stops, often at its first step in the second functional, once it is predicted to gain under 4 meV more in the first or 8 meV in the second, and that gain is counted. One that runs out of steps may have up to 50 meV left. The size correction (after Kumagai and Oba) uses a static permittivity of 16 to 20 by axis.", "The remaining notes are on the crystal's structure and ground state.", "Without spin–orbit coupling, a narrow gap in r²SCAN+rVV10 of a compound of Sb, Te, Hg or Tl can be too wide as well as too narrow.", "With spin–orbit coupling a gap in r²SCAN+rVV10 is usually too narrow, so it needn't be nearer the real one than the gap without."], "caution": "Some of these results are doubtful; see the notes after them.", "values": {"host_band_gap_eV": 1.04, "stable_charges": [0, -2], "further_charges_may_be_stable": true, "transition_levels": [{"charges": "0/-2", "above_valence_band_eV": 1.0, "below_conduction_band_eV": 0.04}], "formation_energy_with_fermi_level_at_valence_band_top_eV": {"0": 1.81, "-2": 3.82}, "formation_energy_with_fermi_level_in_mid_gap_eV": 1.81, "growth_for_these_energies": {"favours_the_defect": "most", "chemical_potentials_from_elements_at_0_K_eV": {"Te": 0.0}, "in_equilibrium_with": ["elemental Te"]}, "opposite_growth": {"chemical_potentials_from_elements_at_0_K_eV": {"Te": -1.81}, "in_equilibrium_with": ["solid BaTe from the Materials Project", "solid Sc₅Te₆ (structure by analogy)"], "adds_to_formation_energy_eV": 1.81}}, "structure": {"cell": {"a": 13.349, "b": 4.284, "c": 15.595}, "sites": [["Ba", "4c", 0.2374, 0.25, 0.1718], ["Sc", "4c", 0.0561, 0.25, 0.3904], ["Sc", "4c", 0.0804, 0.25, 0.9035], ["Te", "4c", 0.0882, 0.25, 0.5738], ["Te", "4c", 0.297, 0.25, 0.8502], ["Te", "4c", 0.3781, 0.25, 0.5264], ["Te", "4c", 0.4716, 0.25, 0.2845]], "relaxed_in": "r²SCAN+rVV10", "starting_structure": "a calculated one from the Materials Project"}, "ground_state": {"method": "r²SCAN+rVV10", "program": "our DFT code", "energy_above_hull_meV_per_atom": 0, "magnetic_order": "none"}, "notes_on_the_results": {"notes": ["Aligned by the mean electrostatic potential, HSE06's valence-band top lies 0.18 eV below r²SCAN+rVV10's, and its conduction-band bottom 0.20 eV above r²SCAN+rVV10's, whose gap is 0.65 eV with the supercell's settings. These values leave out spin–orbit coupling, which narrows the ground state's gap by 0.22 eV. Unless it is said below, a deep level stays put while those edges move, so its depth changes by that edge's shift.", "The level (0/−2) is where those two charges cross, but the charge −1 may be stable between them, since not every starting structure settled in the search for a distortion that traps its hole. The charge of 0 may not be stable at all, since the state at a charge of −1 may lie lower.", "At a charge of −2, it has 3 Sc at 2.90 to 3.06 Å, 3 Te at 3.16 to 3.24 Å and 2 Ba at 3.27 Å, and one Te atom has moved 1.3 Å away from it. At a charge of 0, it has 1 Te at 2.68 Å and 2 Sc at 2.87 to 2.92 Å, and one Te atom has moved 1.2 Å away from it.", "No run was made at a positive charge, since the search stops where PBEsol shows no level of the defect's own for more holes, so such a state isn't ruled out. Not every starting structure settled in the search for a distortion that traps a hole at a charge of −2, so a lower state at a charge of −1 may have been missed.", "These further numbers aren't settled. At a charge of −1 the search for a trapped hole found one that is bound by 0.77 eV, but its level reached the gap's other edge, where this method can't follow it. The distortion that traps the hole costs 0.10 eV, so that its light would peak at 0.17 eV. With a calculated band mass of 0.45 free-electron masses, a hydrogen-like model would bind the hole at a charge of −1 by roughly 0.076 eV.", "The level (0/−2) lies inside r²SCAN's own conduction band, and would leave the gap if it moved with that edge to HSE06's. The level (0/−2) lies so near the conduction-band bottom that the charge −2 may not be stable. Only its likeliest places were calculated, so a lower one may have been missed. Only the nearest neighbours are listed, so longer bonds may be left out.", "The remaining notes are on the crystal's structure and ground state.", "The ground state's band edges weren't searched for again with spin–orbit coupling, so its gap with that may be too wide."], "on_the_method": {"known_error": "This sort of defect wasn't checked systematically, but donors' levels deeper than 0.1 eV were 0.4 eV from measured ones on average, and anion vacancies' 0.6 eV; formation energies were 0.5 eV off for Schottky and Frenkel pairs, nearly all in halides, and a like calculation of neutral oxygen vacancies was 0.8 eV off."}}, "run_times": {"this_property": ["Our DFT code, r²SCAN single point, 2 runs (28 atoms): 23 s (12 k-points) and 91 s (60 k-points) on 4 vCPUs (Intel Xeon).", "Our DFT code, r²SCAN single point with band energies (28 atoms, 24 k-points, bands at 63 k-points): 4 s on one H100 GPU.", "Our DFT code, r²SCAN single point with band energies (28 atoms, 24 k-points, bands at 4 k-points): 67 s on 4 vCPUs (Intel Xeon Platinum 8375C).", "Our DFT code, HSE06 single point with band energies (28 atoms, 10 k-points, bands at 1 k-point): 4.8 min on 32 vCPUs (AMD EPYC).", "Our DFT code, r²SCAN single point with band energies (28 atoms, 24 k-points, bands at 4 k-points): 16 s on 16 vCPUs (AMD EPYC).", "Our DFT code, r²SCAN DFPT Γ-point phonons, permittivity and Born charges with their ground state (28 atoms, 60 k-points, further k-points of its own for the field's response): 9.6 min on 16 vCPUs (AMD EPYC).", "pydefect, finite-size charge corrections, 8 runs: 2 to 3 s each on 4 vCPUs, summing to 22 s.", "Its runs, timed or not, include those on the perfect crystal, and any on an element, but not those behind its hull of competing phases."]}}